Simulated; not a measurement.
{"formula": "C11H8N3NiS4", "space_group": "P-1", "property": "effective masses", "method": {"name": "r²SCAN+rVV10 without spin–orbit coupling or phonons, as the bare bands' conductivity masses, averaged over each edge's carriers at 300 K", "program": "The DFT code and BoltzTraP2 26.3.1"}, "notes": ["A carrier's mass is the harmonic mean over directions.", "The distance to the next band is the least at one k-point, among the states within 0.1 eV of the edge.", "A density-of-states mass is that of one band with both spins which would hold as many carriers.", "The moments are held in their order, which a real crystal may have lost at 300 K. Another order, even of nearly the same energy, can halve or double a heavy mass.", "Values are capped at 50 mₑ. A heavier mass is only rough, and the interpolation's noise can make it far too light.", "Coordinates of k are in the reciprocal axes of the conventional cell.", "The remaining notes are on the crystal's structure and ground state.", "Without a U, the gap in r²SCAN+rVV10 of a compound with moments on an open d shell can be several times too narrow.", "r²SCAN+rVV10 can choose the wrong magnetic order, or give one to a crystal that really has none."], "caution": "Some of these results are doubtful; see the notes after them.", "values": {"electron_mass_mₑ": 22, "electron_masses_by_direction_mₑ": {"at 22° from [1−10]": 14, "at 11° from [01−1]": 21, "at 12° from [111]": "over 50"}, "electron_density_of_states_mass_mₑ": 5.3, "effective_density_of_conduction_states_at_300_K_per_cm3": 3e+20, "conduction_bottom_at": "zone-boundary point k = (0.5, 0, 0)", "distance_to_the_next_conduction_band_of_its_spin_eV": 0.02, "distance_to_the_conduction_bottom_of_the_other_spin_eV": 0.95, "hole_mass_mₑ": 17, "hole_masses_by_direction_mₑ": {"at 13° from the normal to the ab plane": 7.7, "at 15° from a": 26, "at 5° from b": "over 50"}, "hole_density_of_states_mass_mₑ": 6.2, "effective_density_of_valence_states_at_300_K_per_cm3": 3.9e+20, "valence_top_at": "zone-boundary point k = (0, 0.5, 0.5)", "distance_to_the_next_valence_band_of_its_spin_eV": 0.03, "distance_to_the_valence_top_of_the_other_spin_eV": 0.73}, "structure": {"cell": {"a": 8.36, "b": 9.006, "c": 9.734, "alpha": 82.96, "beta": 77.79, "gamma": 82.31}, "sites": [["Ni", "1a", 0, 0, 0], ["Ni", "1g", 0, 0.5, 0.5], ["C", "2i", 0.0312, 0.092, 0.6842], ["C", "2i", 0.1372, 0.9627, 0.6887], ["C", "2i", 0.227, 0.9007, 0.5657], ["C", "2i", 0.248, 0.3225, 0.9635], ["C", "2i", 0.2653, 0.2681, 0.3622], ["C", "2i", 0.2846, 0.4703, 0.9423], ["C", "2i", 0.3294, 0.3034, 0.4709], ["C", "2i", 0.3475, 0.1593, 0.272], ["C", "2i", 0.3559, 0.2143, 0.8925], ["C", "2i", 0.4272, 0.5079, 0.8487], ["C", "2i", 0.4691, 0.6034, 0.2207], ["N", "2i", 0.3008, 0.8462, 0.4658], ["N", "2i", 0.4143, 0.0705, 0.1962], ["N", "2i", 0.4925, 0.2543, 0.8041], ["H", "2i", 0.0128, 0.1554, 0.5854], ["H", "2i", 0.1381, 0.2892, 0.0352], ["H", "2i", 0.2024, 0.5565, 0.9984], ["H", "2i", 0.3394, 0.0961, 0.9039], ["H", "2i", 0.3562, 0.5852, 0.2959], ["H", "2i", 0.4477, 0.2503, 0.4915], ["H", "2i", 0.4566, 0.6229, 0.8294], ["H", "2i", 0.4298, 0.8279, 0.248], ["S", "2i", 0.0761, 0.3584, 0.3331], ["S", "2i", 0.0782, 0.8425, 0.1636], ["S", "2i", 0.1607, 0.8669, 0.8509], ["S", "2i", 0.2237, 0.4344, 0.5769]], "relaxed_in": "r²SCAN+rVV10", "starting_structure": "a measured one from the Crystallography Open Database"}, "ground_state": {"method": "r²SCAN+rVV10", "program": "dft", "energy_above_hull_meV_per_atom": 280, "magnetic_order": "ferromagnetic", "kind_of_order_is_decided_in_this_method": false}, "notes_on_the_results": {"notes": ["Electrons, whose edge lies at the zone-boundary point k = (0.5, 0, 0): 14.2 mₑ at 22° from [1−10], 20.9 at 11° from [01−1] and 59 at 12° from [111], with a harmonic mean of 22.2. Their density-of-states mass, that of one band with both spins which would hold as many carriers as all their valleys do, is 5.28 mₑ. At the edge's own wavevector, the next band of its spin lies 0.10 eV higher. Among the states within 0.1 eV of the edge, that vertical distance falls to about 0.02 eV. The other spin's edge lies about 0.95 eV higher.", "Holes, whose edge lies at the zone-boundary point k = (0, 0.5, 0.5): 7.69 mₑ at 13° from the normal to the ab plane, 26.1 at 15° from a and 110 at 5° from b, with a harmonic mean of 16.9. Their density-of-states mass, that of one band with both spins which would hold as many carriers as all their valleys do, is 6.24 mₑ. At the edge's own wavevector, the next band of its spin lies 0.14 eV lower. Among the states within 0.1 eV of the edge, that vertical distance falls to about 0.03 eV. The other spin's edge lies about 0.73 eV lower.", "The gap of these bands, 0.42 eV, is well under HSE06's, 1.07, but HSE06 can overstate the gaps of such compounds, so either may be the nearer.", "The real crystal may be a metal, without these band edges.", "The remaining notes are on the crystal's structure and ground state.", "Its volume ends 7% smaller than in the measured structure from which it began. The calculation leaves out thermal and zero-point expansion.", "The magnetic order is undecided, since the lowest states are too close to rank with confidence.", "The gap depends on the order: in r²SCAN+rVV10 and on the same k-points, another state, with opposed spins and no net moment, has a gap that is 0.08 eV wider."], "on_the_method": {"known_error": "We have no test on magnets or on crystals of molecules or on bands as narrow as its electrons' and holes', whose masses depend strongly on the functional, and whose real carriers often hop as small polarons."}}, "run_times": {"this_property": ["r²SCAN+rVV10 single point with band energies, 4 runs (54 atoms, 64 k-points, spin-polarised): from 71 s (bands at 42 k-points) to 2.5 min (bands at 320 k-points) on 16 vCPUs (AMD EPYC), summing to 8.2 min.", "BoltzTraP2, band interpolation and Boltzmann transport (54 atoms, 4 bands, 238 irreducible k-points): 3 s on 4 vCPUs (AMD EPYC).", "Together these used 2.2 vCPU-hours."]}}